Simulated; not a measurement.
{"formula": "CaIrSn", "space_group": "P-62m", "property": "plasma frequency and Fermi velocity", "method": {"name": "r²SCAN", "program": "The DFT code and BoltzTraP2 26.3.1", "known_error": "In our tests on 28 metals, its plasma frequencies missed the measured ones by 13% in the median and were mostly too high, most of all in the magnets Fe and FeSn, at 1.7 and 2.6 times the measured."}, "notes": ["BoltzTraP2 interpolated the bands from 592 irreducible k-points. The sums over the Fermi surface are at 300 K, without spin–orbit coupling. The plasma frequency is Drude's, unscreened. All electrons are taken to have one mean free path λ, which isn't calculated. Correlations that make electrons heavier are left out."], "values": {"plasma_frequency_eV": 3.09, "rms_fermi_velocity_1e5_m_per_s": 4.03, "resistivity_times_mean_free_path_1e-16_ohm_m2": 23.9, "lowest_plasma_frequency_eV": 2.35, "highest_plasma_frequency_eV": 3.4, "resistivity_times_mean_free_path_along_best_axis_1e-16_ohm_m2": 22.2, "resistivity_times_mean_free_path_along_worst_axis_1e-16_ohm_m2": 28.1}, "structure": {"cell": {"a": 7.208, "c": 4.278}, "sites": [["Ca", "3f", 0.4119, 0, 0], ["Ir", "1a", 0, 0, 0], ["Ir", "2d", "1/3", "2/3", 0.5], ["Sn", "3g", 0.7466, 0, 0.5]], "relaxed_in": "r²SCAN", "starting_structure": "a calculated one from the Alexandria database"}, "ground_state": {"method": "r²SCAN", "program": "dft", "energy_above_hull_meV_per_atom": 42, "magnetic_order": "none"}, "notes_on_the_results": {"notes": ["The plasma frequency is 3.40 eV in the ab plane and 2.35 along c, with a root mean square of 3.09. On their own k-mesh, these sums have 0.48 states per eV and atom at the Fermi level.", "The resistivity times λ is 22.2 × 10⁻¹⁶ Ω m² in the ab plane and 28.1 along c, with a harmonic mean of 23.9.", "The remaining notes are on the crystal's structure and ground state.", "Another structure of this formula, one from OQMD in space group Pnma, lies 40 meV per atom below the crystal."]}, "run_times": {"this_property": ["r²SCAN single point with band energies, 2 runs (9 atoms, 324 k-points): 30 s (bands at 48 k-points) and 42 s (bands at 96 k-points) on 4 vCPUs (Intel Xeon).", "r²SCAN single point with band energies, 5 runs (9 atoms, 324 k-points): from 21 s (bands at 252 k-points) to 33 s (bands at 320 k-points) on 16 vCPUs (Intel Xeon), summing to 2.4 min.", "BoltzTraP2, band interpolation and Boltzmann transport, 4 runs (9 atoms): from 4 s (4 bands, 48 irreducible k-points) to 6 s (6 bands, 592 irreducible k-points) on 4 vCPUs (AMD EPYC), summing to 19 s.", "Together these used 44 vCPU-minutes."]}}